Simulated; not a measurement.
{"formula": "GaAlSe3", "space_group": "Cmc2_1", "property": "relaxed structure and formation energy", "method": {"name": "r²SCAN+rVV10", "program": "dft", "known_error": "On layered crystals in our tests, it missed measured formation enthalpies by 0.08 eV per atom and volumes by 1.9% on average. Its competing phases and elements may have used one too. Put on one zero, their energies agreed within 0.13 meV per atom in nine of ten, but about one magnetic run in fifty ended in another state."}, "notes": ["The hull is built from a list of measured and predicted phases of these elements, in the same method. Most of those were relaxed by a learned potential and then loosely by DFT, which in a few left the potential's cell as it was.", "A label such as Se1 counts that element's sites, in the structure's order.", "The formation energy is relative to α-Ga, fcc Al and trigonal Se.", "Our list of phases has no other structure of this formula, so none was compared.", "The gap in r²SCAN+rVV10 is typically 20 to 30% too narrow, by our tests."], "structure": {"cell": {"a": 3.782, "b": 19.548, "c": 6.189}, "sites": [["Ga", "4a", 0, 0.1206, 0], ["Al", "4a", 0, 0.3308, 0.0625], ["Se", "4a", 0, 0.1083, 0.3783], ["Se", "4a", 0, 0.2276, 0.7962], ["Se", "4a", 0, 0.4335, 0.3305]], "relaxed_in": "r²SCAN+rVV10", "before_relaxation": {"source": "a calculated one from the Alexandria database", "space_group": "Cmc2_1", "cell": {"a": 3.818, "b": 21.316, "c": 6.266}, "sites": [["Ga", "4a", 0, 0.1303, 0], ["Al", "4a", 0, 0.3255, 0.0629], ["Se", "4a", 0, 0.1178, 0.3793], ["Se", "4a", 0, 0.2293, 0.7951], ["Se", "4a", 0, 0.4204, 0.3291]]}}, "values": {"formation_energy_eV_per_atom": -0.83, "energy_above_hull_meV_per_atom": 15, "cohesive_energy_eV_per_atom": 3.81, "band_gap_eV": 2.16, "gap_is_direct": false, "least_direct_gap_eV": 2.3, "density_g_per_cm3": 4.84, "volume_Å3_per_atom": 22.88, "magnetic_order": "none", "dimensions_of_bonding": 2, "is_polar": true, "nearest_neighbours_Å": {"Ga–Se": 2.35, "Al–Se": 2.51}, "neighbours": {"Ga": "4 Se (1 at 2.35, 2 at 2.41 and 1 at 2.44 Å) [GaSe₄ tetrahedron, angles 99 to 127°]", "Al": "6 Se (2 at 2.51, 2 at 2.60 and 2 at 2.64 Å) [AlSe₆ octahedron, angles 85 to 98°]", "Se1": "1 Ga at 2.35 Å and 2 Al at 2.51 Å", "Se2": "1 Ga at 2.44 Å and 3 Al (1 at 2.60 and 2 at 2.64 Å)", "Se3": "2 Ga at 2.41 Å and 1 Al at 2.60 Å"}, "shortest_distances_of_other_pairs_Å": {"Ga–Al": 3.44, "Ga–Ga": 3.78, "Al–Al": 3.78}, "lowest_mixture_of_other_formulas": [{"formula": "Ga2Se3", "space_group": "Cc", "share_of_atoms": 0.5, "formation_energy_eV_per_atom": -0.694, "structure_is_from": "the Materials Project"}, {"formula": "Al2Se3", "space_group": "Pnma", "share_of_atoms": 0.5, "formation_energy_eV_per_atom": -0.996, "structure_is_by_analogy": true}], "energy_above_that_mixture_meV_per_atom": 15}, "notes_on_the_results": {"notes": ["DFT reaches this structure both by itself and after a learned potential has taken the relaxation's first steps. No distortion of lower symmetry was looked for, except any that an order of spins or orbitals brings, so the crystal may be unstable against one.", "Through its 4 Se, Ga shares edges with 2 Al, and corners with 2 Ga (Ga–Se–Ga 104°) and 3 Al. Through its 6 Se, Al shares edges with 2 Ga and 2 Al, and corners with 3 Ga and 4 Al (Al–Se–Al 133°).", "The strongest bonds, judged by their lengths, form layers, and the shortest contact between those is Se–Se at 3.92 Å.", "The Al₂Se₃ in the mixture lies 5 meV per atom below a measured form, which is in space group Cc (COD 2310488).", "No moments survive from a start with parallel spins.", "The band gap is indirect, from Γ to a point near k = (0, 1, 0.28). The least direct gap lies at Γ. Here k is in the reciprocal axes of the conventional cell."]}, "run_times": {"relaxation_and_ground_state": ["The learned potential PET-MAD, first guess at the structure, which DFT may not use (10 atoms): 20 s on 4 vCPUs (AMD EPYC).", "r²SCAN+rVV10 single point, 2 runs (10 atoms, spin-polarised): 18 s (40 k-points) and 20 s (36 k-points) on 4 vCPUs (AMD EPYC).", "r²SCAN+rVV10 relaxation, 3 runs (10 atoms): from 17 s (20 k-points, 6 steps) to 24 s (40 k-points, 8 steps) on 4 vCPUs (AMD EPYC), summing to 61 s.", "r²SCAN+rVV10 relaxation (10 atoms, 200 k-points, 2 steps): 14 s on 16 vCPUs (AMD EPYC).", "r²SCAN+rVV10 single point with band energies (10 atoms, 40 k-points, bands at 63 k-points): 12 s on 16 vCPUs (AMD EPYC).", "r²SCAN+rVV10 single point with band energies, 2 runs (10 atoms, 40 k-points): 8 s (bands at 13 k-points) and 14 s (bands at 6 k-points) on 4 vCPUs (AMD EPYC).", "Together these used 16 vCPU-minutes."]}}